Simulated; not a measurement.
{"material": "amorphous Ti₀.₆Si₀.₄O₂ on AlGaAs₂", "family": "amorphous insulators on silicon, germanium and other cubic channels", "design": {"channel": "AlGaAs2", "host": "Ti", "guest": "Si", "share": 0.4, "nitrogen": 0}, "what": "one periodic stack of amorphous Ti₀.₆Si₀.₄O₂ and AlGaAs₂(001), with two interfaces", "formula": "Al24Ga24Ti27As40O102Si18", "method": "A stack is periodic, with two abrupt interfaces on AlGaAs₂(001), and has no native oxide, interlayer, hydrogen or fixed charge. Both of the channel's faces end in Al and Ga. The insulator has just enough extra anions to take the electrons of the faces' cut bonds. The channel is an unstrained, ordered cell of eight atoms, and not a random alloy. The insulator was melted and quenched between the faces by the learned potential PET-MAD, with every mass set to 25 u, under restraints that keep the channel whole, its back bonds free of anions, the anions apart and the film unpolarised. Then r²SCAN relaxed it for up to about eight steps at one k-point, with the channel's inner planes held, and lined up the two sides by the potentials at their atoms. The insulator's edges are medians over 6 cells of the glass alone, which PET-MAD quenched and r²SCAN relaxed. They are from PBE0 with 1/ε∞ of exact exchange, in one snapshot of PET-MAD's zero-point and 300 K vibrations. The channel's edges are HSE06's at r²SCAN's lattice, with the valence edge raised as spin–orbit coupling raises r²SCAN's. The code is our DFT code, but for the channel's lattice and spin–orbit shift and the glass's ε∞, which are VASP's.", "check_against_measurements": {"summary": "This method failed its check, against internal photoemission from one group on 12 channels and photoemission from seven groups on silicon. Between channels, a change in the insulator's conduction edge over the channel's valence edge was 0.68 eV off (root mean square), where 0.5 was allowed and predicting no change gives 0.70. A change of insulator was 0.69 eV off for electrons, against 0.64, and 0.87 for holes, against 0.92. Without silica, both were about twice as far off as predicting no change. Against internal photoemission, the conduction edges of insulators other than silica lay 0.5 eV too low on silicon, on average, and 0.5 eV too high on germanium. Barriers for holes were 0.7 eV too high on average, and Al₂O₃'s and HfO₂'s on silicon 0.9 to 2.3 eV too high. Nine of the alloy channels weren't compared, SiGe among them. The channel's gap, which the barrier for electrons subtracts, is unchecked, as are the density, the permittivity and the bonds.", "properties": {}}, "caveats": ["The potential feels no long-range field, and it sets where the ions near the interface end up, and so the interface's dipole. Melting eight pairs again in r²SCAN moved their mean barriers by up to 0.7 eV, and the standard errors leave that out.", "A stack has a gap if r²SCAN gives it over 0.3 eV at its one k-point. The others are averaged in, and the mean is unsound if they are the majority.", "By our own rule, a cell is partly crystallised if its cations' strongest Bragg peak is over half a perfect crystal's. Glassy ones have 0.15 to 0.4 of it, and some lie between.", "The hybrid's gaps of these glasses can miss those of real films by about 2 eV either way. Silica's is 9.9 eV against a measured 8.9 (Afanas'ev and Stesmans, 2000)."], "this_stack": {"electron_barrier_ev": 0.08, "hole_barrier_ev": 4.303, "r2scan_gap_at_one_k_point_ev": 0.306}, "mean_of_all_stacks": {"electron_barrier_ev": 0.273, "hole_barrier_ev": 4.11, "percent_with_a_gap": 90.0}, "partly_crystallised": false, "strongest_bragg_peak_of_the_cations": 0.194, "mean_atom_of_the_channel_faces": {"bonds_to_insulator_anions": 1.938, "bonds_to_insulator_cations": 0.062, "bonds_along_the_face": 0.0, "share_with_under_four_bonds": 0.312}, "largest_force_left_ev_angstrom": 0.271, "quench_ps": 13.8, "structure_from_learned_potential": {"lattice_angstrom": [[11.347, 0.0, 0.0], [0.0, 11.347, 0.0], [0.0, 0.0, 32.74]], "sites_fractional": [["Al", 0.0261, 0.041, 0.4433], ["Ga", 0.235, 0.2385, 0.4233], ["Al", 0.9951, 0.4747, 0.4461], ["Ga", 0.2728, 0.7606, 0.4291], ["Al", 0.4733, 0.9865, 0.4367], ["Ga", 0.7673, 0.2685, 0.4077], ["Al", 0.5976, 0.4993, 0.481], ["Ga", 0.7062, 0.709, 0.4241], ["As", 0.1103, 0.3772, 0.3888], ["As", 0.3751, 0.1171, 0.3875], ["As", 0.1165, 0.8811, 0.3965], ["As", 0.3837, 0.6108, 0.3937], ["As", 0.6005, 0.386, 0.3947], ["As", 0.8906, 0.1119, 0.3866], ["As", 0.615, 0.8781, 0.3916], ["As", 0.8777, 0.6181, 0.3937], ["Al", 0.0011, 0.2506, 0.3443], ["Ga", 0.2434, 0.9942, 0.3473], ["Al", 0.9956, 0.7505, 0.3501], ["Ga", 0.2506, 0.5037, 0.3491], ["Al", 0.4993, 0.2527, 0.3475], ["Ga", 0.7475, 0.9927, 0.3469], ["Al", 0.4906, 0.7432, 0.3479], ["Ga", 0.7443, 0.4988, 0.3493], ["As", 0.1246, 0.125, 0.3033], ["As", 0.3754, 0.375, 0.3033], ["As", 0.1246, 0.625, 0.3033], ["As", 0.3754, 0.875, 0.3033], ["As", 0.6246, 0.125, 0.3033], ["As", 0.8754, 0.375, 0.3033], ["As", 0.6246, 0.625, 0.3033], ["As", 0.8754, 0.875, 0.3033], ["Al", 0.0, 0.0, 0.2599], ["Ga", 0.25, 0.25, 0.2599], ["Al", 0.0, 0.5, 0.2599], ["Ga", 0.25, 0.75, 0.2599], ["Al", 0.5, 0.0, 0.2599], ["Ga", 0.75, 0.25, 0.2599], ["Al", 0.5, 0.5, 0.2599], ["Ga", 0.75, 0.75, 0.2599], ["As", 0.1246, 0.375, 0.2166], ["As", 0.3754, 0.125, 0.2166], ["As", 0.1246, 0.875, 0.2166], ["As", 0.3754, 0.625, 0.2166], ["As", 0.6246, 0.375, 0.2166], ["As", 0.8754, 0.125, 0.2166], ["As", 0.6246, 0.875, 0.2166], ["As", 0.8754, 0.625, 0.2166], ["Al", 0.0, 0.25, 0.1733], ["Ga", 0.25, 0.0, 0.1733], ["Al", 0.0, 0.75, 0.1733], ["Ga", 0.25, 0.5, 0.1733], ["Al", 0.5, 0.25, 0.1733], ["Ga", 0.75, 0.0, 0.1733], ["Al", 0.5, 0.75, 0.1733], ["Ga", 0.75, 0.5, 0.1733], ["As", 0.1246, 0.125, 0.13], ["As", 0.3754, 0.375, 0.13], ["As", 0.1246, 0.625, 0.13], ["As", 0.3754, 0.875, 0.13], ["As", 0.6246, 0.125, 0.13], ["As", 0.8754, 0.375, 0.13], ["As", 0.6246, 0.625, 0.13], ["As", 0.8754, 0.875, 0.13], ["Al", 0.9977, 0.0026, 0.0875], ["Ga", 0.2493, 0.2521, 0.0846], ["Al", 0.0009, 0.4979, 0.0844], ["Ga", 0.2514, 0.7512, 0.0891], ["Al", 0.4968, 0.999, 0.0885], ["Ga", 0.7553, 0.2528, 0.0857], ["Al", 0.5081, 0.4905, 0.0898], ["Ga", 0.7562, 0.751, 0.0869], ["As", 0.1249, 0.3759, 0.0368], ["As", 0.3724, 0.1161, 0.0443], ["As", 0.1096, 0.8604, 0.0509], ["As", 0.3872, 0.6196, 0.0514], ["As", 0.6257, 0.3758, 0.0431], ["As", 0.8884, 0.1374, 0.0409], ["As", 0.623, 0.8739, 0.0467], ["As", 0.8878, 0.6375, 0.0414], ["Al", 0.0305, 0.2313, 0.9865], ["Ga", 0.2189, 0.998, 0.0108], ["Al", 0.0315, 0.7249, 0.988], ["Ga", 0.2554, 0.5251, 0.004], ["Al", 0.5205, 0.2202, 0.0032], ["Ga", 0.7233, 0.0329, 0.013], ["Al", 0.5085, 0.7339, 0.0059], ["Ga", 0.7378, 0.5278, 0.0065], ["O", 0.448, 0.4103, 0.6892], ["O", 0.4168, 0.0708, 0.653], ["O", 0.0743, 0.6756, 0.5381], ["O", 0.9819, 0.861, 0.9707], ["O", 0.3023, 0.3437, 0.4579], ["O", 0.5297, 0.4384, 0.921], ["O", 0.1277, 0.0102, 0.7542], ["O", 0.2503, 0.7047, 0.9151], ["O", 0.9117, 0.0824, 0.7378], ["O", 0.1824, 0.65, 0.6091], ["O", 0.0221, 0.6537, 0.937], ["Ti", 0.3405, 0.645, 0.6011], ["Ti", 0.7997, 0.7466, 0.7962], ["O", 0.4167, 0.167, 0.7333], ["O", 0.2319, 0.5108, 0.5219], ["Ti", 0.9018, 0.6254, 0.6593], ["O", 0.6699, 0.7096, 0.8286], ["Ti", 0.0094, 0.8957, 0.8464], ["O", 0.9995, 0.2834, 0.9387], ["O", 0.7981, 0.2258, 0.485], ["O", 0.6246, 0.1247, 0.9856], ["O", 0.5132, 0.8797, 0.8294], ["O", 0.8544, 0.3845, 0.4349], ["Ti", 0.7835, 0.964, 0.904], ["O", 0.616, 0.0868, 0.6827], ["Ti", 0.8754, 0.5478, 0.9204], ["O", 0.0909, 0.9418, 0.8907], ["Si", 0.4258, 0.3769, 0.6407], ["Ti", 0.2177, 0.1039, 0.5156], ["O", 0.7709, 0.1751, 0.799], ["O", 0.1259, 0.2454, 0.8664], ["O", 0.9547, 0.673, 0.6103], ["Ti", 0.3749, 0.5142, 0.814], ["Si", 0.8648, 0.1425, 0.6021], ["O", 0.6269, 0.6665, 0.9781], ["O", 0.9633, 0.0419, 0.6127], ["O", 0.7889, 0.4167, 0.7813], ["O", 0.567, 0.3324, 0.7569], ["O", 0.4266, 0.3015, 0.9749], ["O", 0.538, 0.7357, 0.7054], ["Ti", 0.727, 0.2929, 0.7576], ["Si", 0.079, 0.3729, 0.7337], ["O", 0.7222, 0.9345, 0.7969], ["O", 0.8515, 0.2364, 0.8741], ["O", 0.3633, 0.3363, 0.8139], ["O", 0.4072, 0.4986, 0.6156], ["O", 0.5246, 0.083, 0.5759], ["O", 0.5166, 0.0721, 0.4779], ["O", 0.7915, 0.6841, 0.9235], ["O", 0.2849, 0.237, 0.5324], ["O", 0.7285, 0.0262, 0.5225], ["Ti", 0.9883, 0.3147, 0.883], ["O", 0.1661, 0.1289, 0.6858], ["O", 0.3896, 0.7607, 0.6374], ["O", 0.189, 0.6841, 0.9895], ["Ti", 0.617, 0.4363, 0.8746], ["Si", 0.073, 0.7136, 0.5854], ["O", 0.537, 0.2919, 0.6281], ["O", 0.308, 0.2945, 0.6374], ["Ti", 0.5695, 0.0177, 0.5263], ["Si", 0.8813, 0.3294, 0.6725], ["O", 0.1176, 0.2606, 0.7608], ["O", 0.1998, 0.0477, 0.6091], ["Si", 0.6618, 0.6664, 0.7098], ["O", 0.8928, 0.2561, 0.6313], ["Ti", 0.3884, 0.7768, 0.6907], ["Ti", 0.2542, 0.3311, 0.8582], ["O", 0.2399, 0.4926, 0.8564], ["O", 0.0001, 0.4744, 0.756], ["Ti", 0.5268, 0.7263, 0.8474], ["Ti", 0.0652, 0.1362, 0.7278], ["Si", 0.8386, 0.1095, 0.5111], ["O", 0.6858, 0.8788, 0.9392], ["O", 0.3075, 0.9721, 0.5247], ["O", 0.0888, 0.588, 0.4614], ["O", 0.8838, 0.4677, 0.6631], ["O", 0.3451, 0.3104, 0.9014], ["Si", 0.6653, 0.7366, 0.9349], ["Ti", 0.1444, 0.6074, 0.7251], ["Ti", 0.27, 0.9688, 0.767], ["Ti", 0.4863, 0.0439, 0.7063], ["O", 0.7776, 0.2949, 0.7053], ["O", 0.5498, 0.1065, 0.8078], ["Si", 0.5143, 0.4471, 0.73], ["O", 0.7614, 0.4843, 0.8836], ["O", 0.0196, 0.4817, 0.8965], ["Ti", 0.8685, 0.0149, 0.7852], ["Si", 0.1583, 0.6199, 0.5023], ["O", 0.7315, 0.1092, 0.6131], ["Si", 0.739, 0.1915, 0.8492], ["O", 0.5598, 0.717, 0.9015], ["O", 0.3402, 0.9194, 0.7161], ["O", 0.0895, 0.0564, 0.5435], ["O", 0.1068, 0.0949, 0.9811], ["Ti", 0.3288, 0.3863, 0.5079], ["O", 0.0147, 0.6608, 0.6976], ["Si", 0.2153, 0.7209, 0.8159], ["Ti", 0.5764, 0.1352, 0.6252], ["O", 0.5326, 0.9521, 0.7517], ["Ti", 0.044, 0.9771, 0.9428], ["O", 0.705, 0.0663, 0.8707], ["O", 0.526, 0.8646, 0.5234], ["O", 0.9694, 0.0423, 0.8267], ["O", 0.4744, 0.4483, 0.5057], ["Si", 0.0805, 0.9971, 0.5884], ["O", 0.9615, 0.414, 0.4965], ["O", 0.9293, 0.8534, 0.7913], ["O", 0.0011, 0.2996, 0.6997], ["O", 0.9304, 0.0357, 0.4839], ["O", 0.9702, 0.3939, 0.8299], ["O", 0.8814, 0.1707, 0.5541], ["O", 0.7382, 0.7199, 0.7476], ["O", 0.7219, 0.4373, 0.5017], ["O", 0.3858, 0.8678, 0.4533], ["Ti", 0.4297, 0.1957, 0.787], ["Si", 0.271, 0.7719, 0.9581], ["Ti", 0.3725, 0.8311, 0.5125], ["O", 0.2177, 0.8582, 0.8043], ["O", 0.352, 0.6824, 0.828], ["O", 0.1805, 0.6295, 0.7805], ["O", 0.6338, 0.2895, 0.8534], ["O", 0.8863, 0.6135, 0.8073], ["O", 0.4048, 0.7824, 0.972], ["O", 0.6271, 0.5302, 0.7209], ["O", 0.892, 0.0401, 0.9328], ["O", 0.6193, 0.6376, 0.4617], ["Si", 0.5813, 0.9672, 0.7973], ["O", 0.5128, 0.5328, 0.8412], ["Si", 0.9139, 0.4767, 0.797], ["O", 0.2481, 0.7263, 0.4862], ["O", 0.1803, 0.4532, 0.7138], ["Si", 0.8327, 0.3665, 0.4852], ["O", 0.8706, 0.8628, 0.8714], ["O", 0.3103, 0.4897, 0.9526], ["Ti", 0.2724, 0.1395, 0.6452], ["O", 0.2166, 0.9053, 0.9608], ["O", 0.4232, 0.5127, 0.7615], ["O", 0.7514, 0.6745, 0.6716], ["O", 0.1542, 0.1222, 0.4608], ["Si", 0.4027, 0.3889, 0.9382], ["O", 0.3165, 0.0902, 0.8002], ["O", 0.3653, 0.7175, 0.5546], ["O", 0.0827, 0.8557, 0.5886], ["O", 0.2722, 0.6803, 0.7064], ["O", 0.8309, 0.4742, 0.9645], ["Ti", 0.1293, 0.6119, 0.8961], ["O", 0.1088, 0.7152, 0.8507]]}, "structure_after_r2scan": {"lattice_angstrom": [[11.347, 0.0, 0.0], [0.0, 11.347, 0.0], [0.0, 0.0, 32.74]], "sites_fractional": [["Al", 0.0282, 0.0407, 0.4425], ["Ga", 0.2372, 0.2355, 0.4212], ["Al", 0.9996, 0.4748, 0.4422], ["Ga", 0.2753, 0.7607, 0.4244], ["Al", 0.4812, 0.9884, 0.4343], ["Ga", 0.7692, 0.2659, 0.4078], ["Al", 0.6023, 0.4949, 0.4763], ["Ga", 0.708, 0.7101, 0.4231], ["As", 0.1151, 0.3751, 0.3872], ["As", 0.3775, 0.1162, 0.3863], ["As", 0.1171, 0.8813, 0.3958], ["As", 0.3873, 0.6091, 0.3927], ["As", 0.6043, 0.3835, 0.3952], ["As", 0.8911, 0.1115, 0.3867], ["As", 0.62, 0.8782, 0.3902], ["As", 0.8788, 0.6199, 0.3933], ["Al", 0.0009, 0.25, 0.3439], ["Ga", 0.2435, 0.9938, 0.3467], ["Al", 0.9968, 0.7507, 0.3493], ["Ga", 0.2534, 0.5048, 0.3481], ["Al", 0.5, 0.253, 0.3471], ["Ga", 0.7492, 0.994, 0.346], ["Al", 0.4917, 0.7434, 0.3474], ["Ga", 0.7459, 0.4992, 0.3492], ["As", 0.1246, 0.125, 0.3033], ["As", 0.3754, 0.375, 0.3033], ["As", 0.1246, 0.625, 0.3033], ["As", 0.3754, 0.875, 0.3033], ["As", 0.6246, 0.125, 0.3033], ["As", 0.8754, 0.375, 0.3033], ["As", 0.6246, 0.625, 0.3033], ["As", 0.8754, 0.875, 0.3033], ["Al", 0.0, 0.0, 0.2599], ["Ga", 0.25, 0.25, 0.2599], ["Al", 0.0, 0.5, 0.2599], ["Ga", 0.25, 0.75, 0.2599], ["Al", 0.5, 0.0, 0.2599], ["Ga", 0.75, 0.25, 0.2599], ["Al", 0.5, 0.5, 0.2599], ["Ga", 0.75, 0.75, 0.2599], ["As", 0.1246, 0.375, 0.2166], ["As", 0.3754, 0.125, 0.2166], ["As", 0.1246, 0.875, 0.2166], ["As", 0.3754, 0.625, 0.2166], ["As", 0.6246, 0.375, 0.2166], ["As", 0.8754, 0.125, 0.2166], ["As", 0.6246, 0.875, 0.2166], ["As", 0.8754, 0.625, 0.2166], ["Al", 0.0, 0.25, 0.1733], ["Ga", 0.25, 0.0, 0.1733], ["Al", 0.0, 0.75, 0.1733], ["Ga", 0.25, 0.5, 0.1733], ["Al", 0.5, 0.25, 0.1733], ["Ga", 0.75, 0.0, 0.1733], ["Al", 0.5, 0.75, 0.1733], ["Ga", 0.75, 0.5, 0.1733], ["As", 0.1246, 0.125, 0.13], ["As", 0.3754, 0.375, 0.13], ["As", 0.1246, 0.625, 0.13], ["As", 0.3754, 0.875, 0.13], ["As", 0.6246, 0.125, 0.13], ["As", 0.8754, 0.375, 0.13], ["As", 0.6246, 0.625, 0.13], ["As", 0.8754, 0.875, 0.13], ["Al", 0.9964, 0.0033, 0.0867], ["Ga", 0.2491, 0.2522, 0.0845], ["Al", 0.0024, 0.4978, 0.0843], ["Ga", 0.2523, 0.7496, 0.0888], ["Al", 0.4957, 0.0003, 0.0878], ["Ga", 0.754, 0.2513, 0.0855], ["Al", 0.5062, 0.4921, 0.0884], ["Ga", 0.7532, 0.7526, 0.087], ["As", 0.1255, 0.3759, 0.0351], ["As", 0.3719, 0.1181, 0.0422], ["As", 0.1131, 0.8619, 0.0493], ["As", 0.386, 0.6212, 0.0485], ["As", 0.6195, 0.3689, 0.0409], ["As", 0.8874, 0.1378, 0.0386], ["As", 0.6213, 0.8752, 0.0453], ["As", 0.8894, 0.6394, 0.0409], ["Al", 0.0298, 0.2341, 0.9847], ["Ga", 0.2192, 0.0004, 0.0078], ["Al", 0.031, 0.7357, 0.9893], ["Ga", 0.257, 0.5217, 0.0011], ["Al", 0.5174, 0.2146, 0.9975], ["Ga", 0.7215, 0.033, 0.0109], ["Al", 0.5057, 0.7392, 0.0032], ["Ga", 0.7502, 0.5106, 0.0094], ["O", 0.4475, 0.4082, 0.6823], ["O", 0.4108, 0.1111, 0.654], ["O", 0.0828, 0.6715, 0.5325], ["O", 0.9736, 0.8689, 0.9703], ["O", 0.3109, 0.3388, 0.4552], ["O", 0.5261, 0.4299, 0.9158], ["O", 0.1858, 0.0272, 0.7538], ["O", 0.2478, 0.7065, 0.9114], ["O", 0.9464, 0.0753, 0.7375], ["O", 0.2068, 0.6442, 0.6005], ["O", 0.0132, 0.6717, 0.9344], ["Ti", 0.3635, 0.6295, 0.589], ["Ti", 0.7954, 0.7462, 0.7909], ["O", 0.396, 0.1467, 0.7388], ["O", 0.243, 0.5091, 0.517], ["Ti", 0.9202, 0.6132, 0.6537], ["O", 0.658, 0.7147, 0.8188], ["Ti", 0.0057, 0.8914, 0.844], ["O", 0.0057, 0.2878, 0.9362], ["O", 0.8079, 0.2293, 0.486], ["O", 0.6262, 0.1222, 0.981], ["O", 0.5217, 0.892, 0.8343], ["O", 0.8608, 0.3824, 0.4328], ["Ti", 0.7821, 0.9686, 0.8992], ["O", 0.5999, 0.0393, 0.6795], ["Ti", 0.8695, 0.55, 0.9185], ["O", 0.0827, 0.9341, 0.8886], ["Si", 0.4363, 0.3728, 0.6334], ["Ti", 0.2264, 0.0971, 0.5129], ["O", 0.7866, 0.1815, 0.7938], ["O", 0.1242, 0.2503, 0.8598], ["O", 0.9742, 0.6591, 0.6048], ["Ti", 0.3847, 0.5145, 0.8081], ["Si", 0.8761, 0.1331, 0.6035], ["O", 0.6234, 0.6787, 0.9751], ["O", 0.9661, 0.0222, 0.6094], ["O", 0.7895, 0.4265, 0.7754], ["O", 0.569, 0.3252, 0.7479], ["O", 0.4226, 0.2801, 0.9644], ["O", 0.5624, 0.7302, 0.6991], ["Ti", 0.7344, 0.2964, 0.7541], ["Si", 0.0891, 0.3855, 0.7389], ["O", 0.7101, 0.9292, 0.7828], ["O", 0.8563, 0.2373, 0.8721], ["O", 0.4026, 0.3481, 0.8084], ["O", 0.4345, 0.4883, 0.6048], ["O", 0.5308, 0.068, 0.5779], ["O", 0.5217, 0.0734, 0.4766], ["O", 0.7892, 0.6871, 0.9201], ["O", 0.2932, 0.2298, 0.5296], ["O", 0.7325, 0.031, 0.5221], ["Ti", 0.9934, 0.3192, 0.881], ["O", 0.17, 0.153, 0.6851], ["O", 0.4338, 0.7375, 0.6227], ["O", 0.185, 0.6819, 0.9854], ["Ti", 0.6151, 0.4369, 0.8705], ["Si", 0.091, 0.7048, 0.5801], ["O", 0.5464, 0.2836, 0.6246], ["O", 0.3086, 0.3075, 0.6268], ["Ti", 0.5741, 0.0161, 0.5246], ["Si", 0.9019, 0.3201, 0.6734], ["O", 0.1362, 0.2748, 0.766], ["O", 0.2009, 0.0449, 0.6103], ["Si", 0.6805, 0.6529, 0.7026], ["O", 0.923, 0.236, 0.635], ["Ti", 0.4182, 0.7563, 0.6757], ["Ti", 0.263, 0.3098, 0.8443], ["O", 0.2445, 0.4722, 0.8356], ["O", 0.006, 0.4855, 0.759], ["Ti", 0.5243, 0.7306, 0.8453], ["Ti", 0.0958, 0.1433, 0.7328], ["Si", 0.8454, 0.1123, 0.5118], ["O", 0.6848, 0.8846, 0.9339], ["O", 0.319, 0.9664, 0.5216], ["O", 0.0991, 0.585, 0.4559], ["O", 0.9, 0.4549, 0.6593], ["O", 0.338, 0.3173, 0.8915], ["Si", 0.6641, 0.7417, 0.9328], ["Ti", 0.1675, 0.6219, 0.7182], ["Ti", 0.3116, 0.0027, 0.7844], ["Ti", 0.4599, 0.0294, 0.7008], ["O", 0.7901, 0.2826, 0.703], ["O", 0.5696, 0.1076, 0.7979], ["Si", 0.5184, 0.4461, 0.7223], ["O", 0.7582, 0.4857, 0.8814], ["O", 0.0201, 0.4925, 0.8941], ["Ti", 0.8732, 0.0123, 0.7808], ["Si", 0.168, 0.6172, 0.4969], ["O", 0.7415, 0.1114, 0.6164], ["Si", 0.749, 0.1967, 0.8442], ["O", 0.5634, 0.7168, 0.8977], ["O", 0.3711, 0.9024, 0.6879], ["O", 0.1002, 0.0497, 0.5421], ["O", 0.1065, 0.0976, 0.9776], ["Ti", 0.3375, 0.38, 0.505], ["O", 0.0317, 0.6564, 0.6907], ["Si", 0.2238, 0.7416, 0.8133], ["Ti", 0.582, 0.1252, 0.6251], ["O", 0.4639, 0.9418, 0.762], ["Ti", 0.0399, 0.9794, 0.9413], ["O", 0.7116, 0.068, 0.8619], ["O", 0.5392, 0.8643, 0.5173], ["O", 0.9724, 0.0393, 0.8223], ["O", 0.4838, 0.4371, 0.5026], ["Si", 0.0891, 0.9874, 0.5866], ["O", 0.9701, 0.4183, 0.4937], ["O", 0.9254, 0.854, 0.7863], ["O", 0.0122, 0.3069, 0.7059], ["O", 0.9353, 0.0375, 0.4841], ["O", 0.9573, 0.3973, 0.8296], ["O", 0.8883, 0.1687, 0.5557], ["O", 0.7574, 0.6978, 0.7415], ["O", 0.7297, 0.4426, 0.4982], ["O", 0.3923, 0.8678, 0.4488], ["Ti", 0.4578, 0.2124, 0.7829], ["Si", 0.2671, 0.7717, 0.9555], ["Ti", 0.3844, 0.8271, 0.506], ["O", 0.2383, 0.8838, 0.8134], ["O", 0.3544, 0.6861, 0.8247], ["O", 0.1894, 0.685, 0.7698], ["O", 0.6419, 0.2941, 0.8444], ["O", 0.881, 0.6193, 0.8091], ["O", 0.4006, 0.7848, 0.969], ["O", 0.6377, 0.5168, 0.7106], ["O", 0.8921, 0.0439, 0.9272], ["O", 0.6148, 0.6358, 0.4579], ["Si", 0.5748, 0.9628, 0.7951], ["O", 0.5194, 0.5395, 0.8384], ["Si", 0.9104, 0.4847, 0.7966], ["O", 0.2529, 0.7278, 0.4815], ["O", 0.1919, 0.4618, 0.7183], ["Si", 0.841, 0.3699, 0.4835], ["O", 0.8613, 0.8629, 0.8655], ["O", 0.3107, 0.4816, 0.9494], ["Ti", 0.2647, 0.159, 0.6409], ["O", 0.2096, 0.904, 0.9577], ["O", 0.4356, 0.5181, 0.7543], ["O", 0.7705, 0.6638, 0.6645], ["O", 0.1594, 0.1189, 0.459], ["Si", 0.397, 0.3801, 0.9319], ["O", 0.3322, 0.1341, 0.8152], ["O", 0.3901, 0.6996, 0.5425], ["O", 0.0996, 0.8467, 0.5852], ["O", 0.2933, 0.6649, 0.6905], ["O", 0.8304, 0.473, 0.9624], ["Ti", 0.1136, 0.6307, 0.8951], ["O", 0.1089, 0.7223, 0.8446]]}, "definitions": "The barrier for holes is the channel's valence edge less the insulator's, and that for electrons is the insulator's conduction edge less the channel's. By our own rule, the glass's valence edge passes over one filled level for every 20 anions, which in oxides usually puts it 0.2 to 0.7 eV under the highest, and with nitrogen can put it further. Its conduction edge passes over up to as many empty levels that are spread over fewer than ten atoms.", "run_times": ["r²SCAN and HSE06 on the channel's crystal in our DFT code (8 atoms): 41 s on 16 vCPUs (AMD EPYC).", "melt, quench and vibrations of the glass with PET-MAD, 6 runs (105 atoms): 3,016 to 3,149 s each on 4 vCPUs (AMD EPYC).", "r²SCAN relaxation of the glass in our DFT code, 6 runs (105 atoms): 225 to 812 s each on 16 vCPUs (AMD EPYC, Intel Xeon).", "levels of the glass in our DFT code, once with HSE06 and twice with dielectric-dependent PBE0, 6 runs (105 atoms): 251 to 456 s each on 16 vCPUs (AMD EPYC, Intel Xeon).", "melt and quench of the insulator on the channel with PET-MAD, 10 runs (235 atoms): 505 to 1,388 s each on 16 vCPUs (AMD EPYC, Intel Xeon).", "r²SCAN relaxation of the stack in our DFT code, 10 runs (235 atoms): 285 to 1,510 s each on 16 vCPUs (AMD EPYC, Intel Xeon)."]}